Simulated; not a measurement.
{"formula": "NbVRhPt", "space_group": "Pmmm", "property": "electric field gradients and quadrupole couplings", "method": {"name": "r²SCAN", "program": "dft", "known_error": "These runs use the DFT code's usual PAW data, as the ground state did."}, "notes": ["The gradients are for atoms at rest. Vzz is the tensor's principal value of largest size. A coupling is the size of eQVzz/h, for the isotope's tabulated quadrupole moment Q (Stone, IAEA, INDC(NDS)-0833, 2021).", "Spin–orbit coupling is left out, which can move the gradients at and beside Pt. In our tests it moved some heavy elements' by next to nothing, and Bi's in Bi₂Se₃ by over half.", "We haven't compared a gradient at Pt with measurement, so the known error doesn't cover it.", "The remaining notes are on the crystal's structure and ground state.", "r²SCAN can give a metal moments that are too large, or that the real one lacks, and can choose the wrong order."], "caution": "Some of these results are doubtful; see the notes after them.", "values": {"sites": {"Nb": {"Vzz_1e21_V_per_m2": -1.63, "asymmetry": 0.84, "isotope": "93Nb", "quadrupole_coupling_size_MHz": 12.6, "highest_NQR_line_MHz": 1.98}, "V": {"Vzz_1e21_V_per_m2": 0.62, "asymmetry": 0.26, "isotope": "51V", "quadrupole_coupling_size_MHz": 0.776, "highest_NQR_line_MHz": 0.165}, "Rh": {"Vzz_1e21_V_per_m2": 0.89, "asymmetry": 0.17}, "Pt": {"Vzz_1e21_V_per_m2": -3.95, "asymmetry": 0.33, "Vzz_axis": "along b"}}}, "structure": {"cell": {"a": 3.875, "b": 3.893, "c": 3.962}, "sites": [["Nb", "1a", 0, 0, 0], ["V", "1d", 0.5, 0, 0.5], ["Rh", "1f", 0.5, 0.5, 0], ["Pt", "1g", 0, 0.5, 0.5]], "relaxed_in": "r²SCAN", "starting_structure": "a calculated one from the Alexandria database"}, "ground_state": {"method": "r²SCAN", "program": "dft", "energy_above_hull_meV_per_atom": 21, "magnetic_order": "antiferromagnetic"}, "notes_on_the_results": {"notes": ["At Pt, a coarser mesh of k-points changes the gradient by 6%.", "By Löwdin's projections in the DFT code, Pt's d orbitals hold 8.82 electrons, and dxy + dx²−y² − (dxz + dyz)/2 − dz² is +0.01, with z along the axis of Vzz. These counts move charge from anions to cations, so they compare only between sites with like neighbours, and to about 0.03 electron. A positive imbalance makes Vzz more positive, but uneven p orbitals, which aren't counted, often outweigh it.", "The gradient at Pt is what is left of large parts that cancel.", "At Nb, V and Rh, a coarser mesh of k-points may change the gradient by up to a quarter, or by 0.04 × 10²¹ V/m² where it is small.", "The gradients are those of the magnetic state, whose order, uneven filling of the orbitals or slight distortion can give a site a gradient or an asymmetry that the structure's symmetry forbids. Where it makes a site's atoms differ, the largest is given. Vzz runs from −3.95 to −3.11 at Pt and from −0.76 to +0.89 at Rh. An NQR line leaves out the hyperfine field of that order, which would split it.", "Where the asymmetry is near 1, Vzz's sign and axis say little."]}, "run_times": {"this_property": ["r²SCAN single point with electric field gradients (16 atoms, 792 k-points, spin-polarised): 1.7 min on 16 vCPUs (Intel Xeon).", "r²SCAN single point with electric field gradients on a coarser k-mesh as a check (16 atoms, 400 k-points, spin-polarised): 43 s on 16 vCPUs (Intel Xeon).", "r²SCAN single point (16 atoms, 864 k-points, spin-polarised): 1.9 min on 16 vCPUs (AMD EPYC).", "Together these used 69 vCPU-minutes."]}}